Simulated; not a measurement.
{"formula": "TiMo7", "space_group": "P4/mmm", "property": "electric field gradients and quadrupole couplings", "method": {"name": "r²SCAN", "program": "dft", "known_error": "In our tests on 74 crystals, 83 quadrupole couplings of various elements lay typically 10% from the measured ones, and within 25% four times in five, though small ones can be far off."}, "notes": ["The gradients are for atoms at rest. Vzz is the tensor's principal value of largest size. A coupling is the size of eQVzz/h, for the isotope's tabulated quadrupole moment Q (Stone, IAEA, INDC(NDS)-0833, 2021). A site's number counts its element's sites in the structure's order."], "caution": "Some of these results are doubtful; see the notes after them.", "structure": {"cell": {"a": 4.449, "c": 6.305}, "sites": [["Ti", "1a", 0, 0, 0], ["Mo", "1b", 0, 0, 0.5], ["Mo", "1c", 0.5, 0.5, 0], ["Mo", "1d", 0.5, 0.5, 0.5], ["Mo", "4i", 0, 0.5, 0.2515]], "relaxed_in": "r²SCAN", "starting_structure": "a calculated one from the Open Quantum Materials Database"}, "values": {"sites": {"Ti": {"Vzz_1e21_V_per_m2": 0.28, "asymmetry": 0.0, "Vzz_axis": "along c", "isotope": "49Ti", "quadrupole_coupling_size_MHz": 1.64, "highest_NQR_line_MHz": 0.352}, "Mo1": {"Vzz_1e21_V_per_m2": -1.2, "asymmetry": 0.0, "isotope": "95Mo", "quadrupole_coupling_size_MHz": 0.64, "highest_NQR_line_MHz": 0.192}, "Mo2": {"Vzz_1e21_V_per_m2": 1.7, "asymmetry": 0.0, "isotope": "95Mo", "quadrupole_coupling_size_MHz": 0.905, "highest_NQR_line_MHz": 0.271}, "Mo3": {"Vzz_1e21_V_per_m2": null}, "Mo4": {"Vzz_1e21_V_per_m2": 1.23, "asymmetry": 0.94, "isotope": "95Mo", "quadrupole_coupling_size_MHz": 0.655, "highest_NQR_line_MHz": 0.175}}}, "ground_state": {"method": "r²SCAN", "program": "dft", "energy_above_hull_meV_per_atom": 5, "magnetic_order": "none"}, "notes_on_the_results": {"notes": ["In 10²¹ V/m², Vzz comes out as −0.25 (asymmetry 0.00) at Mo3. That isn't given as a value, since it changes much with the k-points.", "At Mo1, Mo2 and Mo4, a coarser mesh of k-points may change the gradient by up to a quarter, or by 0.04 × 10²¹ V/m² where it is small.", "Where the asymmetry is near 1, Vzz's sign and axis say little."]}, "run_times": {"this_property": ["r²SCAN single point with electric field gradients (8 atoms, 2,916 k-points): 7 s on 16 vCPUs (AMD EPYC).", "r²SCAN single point with electric field gradients (8 atoms, 1,372 k-points): 20 s on 4 vCPUs (AMD EPYC).", "Together these used 3.2 vCPU-minutes."]}}